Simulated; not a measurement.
{"formula": "MgCoGe", "space_group": "P4/nmm", "property": "surface energy and work function", "of": {"face": "(0 0 1)", "termination": "Mg, with Ge at 0.57 Å beneath it as cut"}, "method": {"name": "r²SCAN on a slab", "program": "dft", "known_error": "In our r²SCAN tests on four faces of Fe and Ni, work functions were 0.25 to 1.0 eV too low, and Fe's mean surface energy matched measurement; other magnets' are untested."}, "notes": ["The slab was started in the crystal's magnetic order, and no other was tried at the face.", "The surface stress is rough: in our test on one face of a metal, it went from 0.8 to 1.9 N/m with the mesh and the thickness.", "The moments are sizes, for each element's outermost atoms, however deep those lie. Each is within a sphere whose radius is about 0.4 of its atom's shortest bond, so a change in that bond at the face changes the value by that alone.", "The cut breaks 13.4 Mg–Ge (2.80 Å) bonds per nm², besides 26.9 Mg–Mg (3.52 Å) contacts, for the two new faces together.", "The slab is bare and stoichiometric. A learned potential (PET-OMat) chose its cut and starting positions, from which r²SCAN relaxed it. A reconstruction may have been missed, and no other thickness was tried."], "caution": "The crystal's structure or ground state is in some doubt; see the notes after the results.", "values": {"surface_energy_J_per_m2": 0.88, "work_function_eV": 3.34, "tensile_surface_stress_averaged_over_directions_N_per_m": 0.6, "outer_atoms_move_out_from_slab_middle_A": {"Mg": -0.09}, "moment_within_spheres_of_topmost_atoms_μB": {"Co": 0.45}, "their_moment_within_spheres_in_the_crystal_μB": {"Co": 0.36}}, "structure": {"origin_choice": 2, "cell": {"a": 3.858, "c": 6.112}, "sites": [["Mg", "2c", 0.25, 0.25, 0.3182], ["Co", "2a", 0.75, 0.25, 0], ["Ge", "2c", 0.25, 0.25, 0.7757]], "relaxed_in": "r²SCAN", "starting_structure": "a calculated one from the Materials Project", "slab": {"atoms": 12, "thickness_A": 12.2, "surface_cell": {"a": 3.86, "b": 3.86, "gamma": 90.0}}}, "ground_state": {"method": "r²SCAN", "program": "dft", "energy_above_hull_meV_per_atom": 0, "magnetic_order": "antiferromagnetic", "kind_of_order_is_decided_in_this_method": false}, "notes_on_the_results": {"notes": ["The remaining notes are on the crystal's structure and ground state.", "An estimate puts this formula's other structure higher. It rests on a stored DFT result in the DFT code's r²SCAN+rVV10, shifted by a fit to the scale of the DFT code's r²SCAN. Only the shift depends on a structure that a learned potential relaxed.", "The magnetic order is undecided, since the lowest states are too close to rank with confidence. DFT often gives a metal weak moments that the real one lacks, so this one's may not be real."]}, "run_times": {"this_property": ["The learned potential PET-OMat, first guess at the structure, which DFT may not use (6 atoms): 9 s on 4 vCPUs (Intel Xeon).", "The learned potential PET-OMat, screening and relaxations of candidate slabs, 3 runs (at most 96 atoms): from 30 s (1 face) to 84 s (12 faces) on 16 vCPUs, summing to 2.5 min.", "r²SCAN relaxation in a fixed cell, 3 runs (spin-polarised, cell with vacuum): from 21 s (12 atoms, 100 k-points, 4 steps) to 2.7 min (24 atoms, 50 k-points, 6 steps) on 16 vCPUs (AMD EPYC), summing to 4.6 min.", "r²SCAN single point, 6 runs (spin-polarised): from 19 s (12 atoms, 196 k-points, cell with vacuum) to 4.2 min (24 atoms, 112 k-points, cell with vacuum) on 16 vCPUs, summing to 7.8 min.", "Together these used 4.0 vCPU-hours.", "These runs were for 3 cuts of its faces together."]}}